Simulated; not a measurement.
{"formula": "Li2AgBiBr6", "space_group": "C2", "property": "electric field gradients and quadrupole couplings", "method": {"name": "r²SCAN+rVV10", "program": "dft", "known_error": "In our tests on 74 crystals, 83 quadrupole couplings of various elements lay typically 10% from the measured ones, and within 25% four times in five, though small ones can be far off."}, "notes": ["The gradients are for atoms at rest. Vzz is the tensor's principal value of largest size. A coupling is the size of eQVzz/h, for the isotope's tabulated quadrupole moment Q (Stone, IAEA, INDC(NDS)-0833, 2021, and for Bi arXiv:2503.19488). A site's number counts its element's sites in the structure's order. The gradients are calculated with harder PAW data than usual, which can change the gradients at elements other than Bi by about a tenth.", "Spin–orbit coupling is left out, which can move the gradients at and beside Bi. In our tests it moved some heavy elements' by next to nothing, and Bi's in Bi₂Se₃ by over half.", "The remaining notes are on the crystal's structure and ground state.", "r²SCAN+rVV10 puts Cu's and Ag's filled d levels too high, so such a compound's gap is typically 1 to 2 eV too narrow, and can close.", "With spin–orbit coupling a gap in r²SCAN+rVV10 is usually too narrow, so it needn't be nearer the real one than the gap without."], "caution": "Some of these results are doubtful; see the notes after them.", "structure": {"cell": {"a": 6.888, "b": 12.019, "c": 6.92, "beta": 109.33}, "sites": [["Li", "2a", 0, 0, 0], ["Li", "2a", 0, 0.3399, 0], ["Ag", "2b", 0, 0.5075, 0.5], ["Bi", "2a", 0, 0.6687, 0], ["Br", "4c", 0.2327, 0.1661, 0.2413], ["Br", "4c", 0.2505, 0.4957, 0.2449], ["Br", "4c", 0.2462, 0.3416, 0.7618]], "relaxed_in": "r²SCAN+rVV10", "starting_structure": "a calculated one, made by putting other elements into a structure from the Materials Project or the Crystallography Open Database and relaxing it with the learned potential PET-OMat"}, "values": {"sites": {"Li1": {"Vzz_1e21_V_per_m2": 0.033, "asymmetry": 0.01, "isotope": "7Li", "quadrupole_coupling_size_MHz": 0.032, "highest_NQR_line_MHz": 0.016}, "Li2": {"Vzz_1e21_V_per_m2": -0.024, "asymmetry": 0.35, "isotope": "7Li", "quadrupole_coupling_size_MHz": 0.023, "highest_NQR_line_MHz": 0.012}, "Ag": {"Vzz_1e21_V_per_m2": -1.02, "asymmetry": 0.63}, "Bi": {"Vzz_1e21_V_per_m2": 1.6, "asymmetry": 0.8, "Vzz_axis": "at 62° to its shortest bond (to Br)", "isotope": "209Bi", "quadrupole_coupling_size_MHz": 16.3, "highest_NQR_line_MHz": 2.57}, "Br1": {"Vzz_1e21_V_per_m2": -14.0, "asymmetry": 1.0, "isotope": "79Br", "quadrupole_coupling_size_MHz": 105, "highest_NQR_line_MHz": 60.4}, "Br2": {"Vzz_1e21_V_per_m2": 14.8, "asymmetry": 0.96, "isotope": "79Br", "quadrupole_coupling_size_MHz": 110, "highest_NQR_line_MHz": 63.0}, "Br3": {"Vzz_1e21_V_per_m2": 25.1, "asymmetry": 0.05, "isotope": "79Br", "quadrupole_coupling_size_MHz": 187, "highest_NQR_line_MHz": 93.8}}}, "ground_state": {"method": "r²SCAN+rVV10", "program": "dft", "energy_above_hull_meV_per_atom": 6, "magnetic_order": "none"}, "notes_on_the_results": {"notes": ["By Löwdin's projections, Bi's p orbital along the axis of Vzz holds 0.67 electrons, and the two across it 0.68 each on average. These counts move charge from anions to cations, so they compare only between sites with like neighbours, and to about 0.03 electron. In our tests an imbalance of under 0.2 electron followed the gradient poorly.", "Where the asymmetry is near 1, Vzz's sign and axis say little."]}, "run_times": {"this_property": ["r²SCAN+rVV10 single point with electric field gradients (10 atoms, 160 k-points, 800 eV cutoff): 27 s on 16 vCPUs (AMD EPYC).", "r²SCAN+rVV10 single point (10 atoms, 160 k-points): 15 s on 16 vCPUs (AMD EPYC).", "Together these used 11 vCPU-minutes."]}}